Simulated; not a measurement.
{"formula": "Ra2NiN2", "space_group": "I4/mmm", "property": "Bader charges", "method": {"name": "r²SCAN, with Bader's analysis of the density", "program": "our DFT code", "known_error": "In our tests on over 100 crystals, our DFT code's and VASP's mean charges of an element differed by 0.01 e in the median, and by about 0.3 e at most, in perchlorates, where our DFT code's match a calculation with all the electrons."}, "notes": ["A Bader charge is not an oxidation state: in a salt it's usually smaller, and in an alloy it also counts how the atoms share the space.", "Our own script averages the atoms' charges, and gives any maximum of the density on a bond between two like atoms of a non-metal or metalloid to those atoms.", "The values leave out spin–orbit coupling.", "The remaining notes are on the crystal's structure and ground state.", "Nearly all the compounds of Ra from which the hull is built are copies of like elements' compounds, so a missing competing phase is likelier than usual.", "r²SCAN can choose the wrong magnetic order, or give one to a crystal that really has none."], "caution": "The crystal's structure or ground state is in some doubt; see the notes after the results.", "values": {"mean_charges_e": {"Ra": 1.42, "Ni": 0.27, "N": -1.56}, "mean_basin_volumes_Å3": {"Ra": 29.9, "Ni": 19.9, "N": 18.2}}, "structure": {"cell": {"a": 4.208, "c": 13.129}, "sites": [["Ra", "4e", 0, 0, 0.3544], ["Ni", "2a", 0, 0, 0], ["N", "4e", 0, 0, 0.1325]], "relaxed_in": "r²SCAN", "starting_structure": "a calculated one, made by putting other elements into a structure from the Materials Project or the Crystallography Open Database, with its cell estimated from like compounds, by learned potentials and a fit to DFT's volumes"}, "ground_state": {"method": "r²SCAN", "program": "our DFT code", "energy_above_hull_meV_per_atom": 0, "magnetic_order": "antiferromagnetic", "kind_of_order_is_decided_in_this_method": false}, "notes_on_the_results": {"notes": ["The remaining notes are on the crystal's structure and ground state.", "The magnetic order is undecided, since the states that were compared may fill their orbitals differently.", "Without a U, the gap in r²SCAN of a compound with moments on an open d shell can be several times too narrow."]}, "run_times": {"this_property": ["Our DFT code, r²SCAN single point with Bader charges (10 atoms, 200 k-points, spin-polarised): 23 s on 16 vCPUs (Intel Xeon)."]}}